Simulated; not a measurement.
{"material": "amorphous Sb₅₅Ge₁₃Te₃₂", "family": "selector and phase-change alloys", "design": {"base": "Sb", "second": "Te", "second_percent": 32, "third": "Ge", "third_percent": 13, "fourth": null, "fourth_percent": 0}, "nominal_atomic_percent": {"Ge": 13.0, "Sb": 55.0, "Te": 32.0}, "method": "One cell of this glass, which learned potentials quenched from the melt and DFT then relaxed. One cell's values scatter about the glass's. The melts were cooled under a load, which was chosen to bring six trial glasses near their measured densities. So fast a quench leaves more disorder than a real glass has, and the composition may really crystallise or unmix. The cells were relaxed in r²SCAN+rVV10 at one k-point, without spin, first by VASP and then more tightly by our DFT code, which moved this cell's atoms by up to 0.04 Å. The density, the neighbours, the spectrum and HSE06's levels are our DFT code's, of the cells as it left them. The moduli, the formation energy and any dielectric constant are VASP's, of the cells as VASP had left them. A cell counts as relaxed if no force is over 0.15 eV/Å. A learned potential proposes how the ions follow a strain or a field, and directions in which it slides are pinned. That can leave one cell's modulus a fifth too high. The moduli are Voigt's averages, an upper bound. Neighbours are counted within 0.4 Å of the sum of their covalent radii but not across four-membered rings, and their means are over the atoms. The mean bond length averages each kind of bond's median. The formation energy is from the elements' crystals and molecules, whose runs had their own cutoff and k-meshes, with no correction. The electrons' responses are plain r²SCAN's. The spectrum is our DFT code's, of independent electrons on a 2×2×2 mesh, with the empty bands raised by HSE06's shift. Tauc's line is fitted where α is 100,000 to 400,000 per cm. The index is at 1550 nm, from that spectrum alone. The index leaves out the defects' absorption, below the Tauc gap or under 0.25 eV in r²SCAN. A nearly gapless cell's index can be a fifth from the others'. In plain r²SCAN this cell's gap is 0.36 eV at Γ, but 0.07 eV on the spectrum's mesh, so a gap at Γ overstates its band gap.", "check_against_measurements": {"summary": "Against measurements on chalcogenide films and glasses, this method's mean error, and its root-mean-square error in a change, were: density 3% low and 4% (32 cases, and 1 with no value); Young's modulus 14% low and 20% (32 cases); index 7% high and 11% (18 cases); dielectric constant κ 4% high and 24% (8 cases, and 2 with no value); Tauc gap 22% low and 29% (27 cases). Over amorphous materials of all sorts, they were 1% high and 2% for 50 bond lengths, and 1% high and 13% for 53 coordination numbers. Between like materials the Tauc gap did no better than predicting no change. There were too few cases to judge dielectric constant κ. No formation energy or thermal conductivity was compared. The check didn't have our DFT code's relaxation, spectra and levels, so the errors with those are untested.", "properties": {"density": {"bar": "met", "least_change_taken_as_resolved": "10%"}, "Young's modulus": {"bar": "missed, with an error in a change of 20%, against a bar of 13% and 44% for predicting no change", "least_change_taken_as_resolved": "22%"}, "refractive index": {"bar": "missed, with an error in a change of 11%, against a bar of 3.5% and 22% for predicting no change", "least_change_taken_as_resolved": "13%"}, "mean bond length": {"bar": "missed, with an error in a change of 2.7% among films, against a bar of 2% and 22% for predicting no change", "least_change_taken_as_resolved": "4%"}, "mean coordination number": {"bar": "missed, with an error in a change of 13% (15% among films), against a bar of 10% and 69% for predicting no change", "least_change_taken_as_resolved": "17%"}}, "failed": {"Tauc gap, between like materials": "an error in a change of 29%, against a bar of 9% and 24% for predicting no change"}}, "atoms_in_the_cell": {"Ge": 13, "Sb": 54, "Te": 31}, "density_g_per_cm3": 5.939, "youngs_modulus_gpa": null, "mean_coordination": 2.959, "mean_bond_length_angstrom": 2.835, "formation_energy_ev_per_atom": 0.084, "refractive_index": 5.681, "tauc_gap_ev": 0.345, "bulk_modulus_gpa": null, "shear_modulus_gpa": null, "hse06_gap_between_levels_at_gamma_ev": 0.494, "failures": ["It gave no response to a field. As VASP had left it, its gap in r²SCAN is under 0.25 eV, which is too narrow for a finite field."], "structure_from_the_learned_potential": {"cubic_cell_side_angstrom": 14.582, "positions_angstrom": {"Ge": [[5.156, 13.561, 10.712], [8.692, 0.02, 1.843], [2.11, 9.06, 13.924], [1.289, 8.256, 5.41], [6.051, 13.391, 4.752], [6.009, 8.401, 13.159], [8.367, 13.458, 3.946], [2.891, 2.976, 7.77], [9.621, 6.801, 6.066], [13.018, 6.278, 4.188], [5.721, 14.432, 14.13], [3.397, 7.521, 4.086], [12.575, 8.198, 14.089]], "Sb": [[0.198, 4.045, 1.183], [1.74, 2.622, 3.191], [12.035, 12.249, 5.294], [13.836, 10.472, 8.212], [1.919, 13.117, 12.656], [0.319, 9.195, 10.607], [8.041, 7.843, 4.138], [9.863, 11.28, 3.661], [0.734, 11.264, 14.577], [5.168, 14.169, 7.223], [9.898, 0.996, 10.336], [14.455, 4.421, 10.249], [0.814, 1.978, 9.086], [10.263, 13.132, 7.453], [6.88, 1.911, 1.542], [3.74, 8.756, 11.841], [2.651, 5.392, 6.709], [10.115, 3.82, 11.143], [3.445, 8.916, 1.684], [2.45, 11.252, 10.401], [2.689, 5.359, 0.555], [13.652, 6.869, 6.712], [0.17, 3.401, 5.554], [10.107, 6.258, 1.074], [2.759, 11.816, 6.444], [5.967, 3.217, 5.461], [11.332, 0.377, 1.56], [5.541, 5.457, 7.247], [11.573, 11.993, 1.356], [3.019, 11.664, 2.511], [6.957, 1.776, 7.79], [8.316, 3.472, 3.683], [11.429, 0.206, 12.717], [10.155, 9.026, 9.026], [2.829, 0.838, 0.37], [10.943, 3.382, 0.763], [12.001, 0.435, 4.388], [10.32, 12.113, 13.31], [11.623, 5.224, 8.971], [13.26, 9.425, 1.893], [7.947, 9.326, 11.544], [2.953, 1.504, 11.008], [11.492, 8.729, 6.46], [4.896, 3.091, 9.495], [0.387, 0.523, 6.009], [6.174, 10.903, 8.151], [7.473, 5.794, 2.196], [12.474, 3.718, 3.829], [2.107, 4.035, 12.234], [11.146, 7.891, 3.219], [3.27, 1.272, 5.781], [9.145, 6.8, 12.394], [1.619, 6.471, 9.197], [3.906, 5.907, 10.875]], "Te": [[5.181, 10.962, 4.358], [0.922, 10.883, 4.381], [11.561, 11.484, 9.619], [9.528, 8.953, 14.389], [3.841, 5.037, 3.276], [4.332, 3.166, 14.31], [6.168, 9.23, 1.042], [8.487, 10.476, 6.593], [0.424, 7.069, 2.684], [10.529, 4.269, 5.865], [11.965, 7.485, 10.729], [6.14, 8.413, 9.524], [0.312, 1.788, 14.036], [6.535, 5.829, 13.149], [4.687, 12.112, 13.079], [6.562, 1.004, 11.882], [0.345, 0.021, 3.173], [7.524, 12.532, 9.972], [13.773, 14.032, 11.41], [8.748, 6.044, 8.441], [0.48, 7.116, 13.391], [8.637, 2.839, 13.895], [9.272, 0.689, 5.527], [2.664, 9.26, 7.642], [7.886, 12.764, 0.191], [5.62, 7.824, 5.681], [11.879, 0.827, 8.335], [0.817, 12.86, 8.479], [4.792, 0.112, 2.912], [12.359, 3.878, 12.86], [13.207, 10.504, 12.715]]}}, "structure_relaxed_by_dft": {"cubic_cell_side_angstrom": 14.749, "positions_angstrom": {"Ge": [[5.188, 13.79, 10.808], [8.807, 0.075, 1.821], [2.077, 9.003, 14.146], [1.303, 8.615, 5.567], [6.068, 13.461, 4.724], [5.899, 8.604, 13.314], [8.406, 13.541, 3.874], [3.023, 2.968, 7.862], [9.869, 6.843, 6.189], [13.322, 6.459, 4.317], [5.872, 14.565, 14.258], [3.119, 7.042, 4.237], [12.714, 8.31, 14.15]], "Sb": [[0.321, 4.042, 1.17], [1.817, 2.573, 3.186], [12.078, 12.542, 5.249], [13.894, 10.734, 8.435], [2.061, 13.283, 12.788], [0.354, 9.422, 10.71], [8.197, 7.873, 4.304], [10.004, 11.387, 3.626], [0.823, 11.366, 14.594], [5.196, 14.267, 7.244], [10.146, 1.037, 10.367], [14.635, 4.492, 10.204], [0.816, 2.052, 9.09], [10.301, 13.275, 7.447], [7.028, 2.034, 1.577], [3.61, 8.812, 11.96], [2.785, 5.406, 6.76], [10.325, 3.79, 11.263], [3.327, 8.767, 1.815], [2.514, 11.394, 10.504], [2.928, 5.181, 0.542], [13.954, 7.241, 6.8], [0.28, 3.496, 5.517], [10.43, 6.413, 1.285], [2.636, 12.08, 6.545], [6.06, 3.253, 5.523], [11.44, 0.484, 1.475], [5.672, 5.462, 7.377], [11.813, 12.091, 1.37], [3.007, 11.511, 2.628], [7.001, 1.681, 7.813], [8.425, 3.437, 3.804], [11.575, 0.13, 12.841], [10.316, 9.175, 9.196], [2.814, 0.774, 0.409], [11.073, 3.395, 0.792], [12.047, 0.582, 4.35], [10.498, 12.182, 13.483], [11.745, 5.274, 9.157], [13.357, 9.623, 1.767], [7.894, 9.558, 11.737], [2.984, 1.626, 10.994], [11.63, 8.921, 6.593], [5.084, 3.09, 9.592], [0.394, 0.671, 6.11], [6.298, 11.025, 8.161], [7.788, 5.834, 2.344], [12.64, 3.927, 3.955], [2.021, 4.102, 12.242], [11.492, 8.131, 3.334], [3.305, 1.261, 5.8], [8.984, 7.025, 12.667], [1.584, 6.552, 9.139], [3.828, 5.996, 10.931]], "Te": [[5.069, 11.009, 4.477], [0.775, 11.159, 4.485], [11.646, 11.705, 9.794], [9.355, 8.827, 0.092], [4.087, 4.638, 3.126], [4.34, 3.012, 14.177], [5.962, 9.381, 1.086], [8.633, 10.643, 6.623], [0.674, 6.838, 2.827], [10.767, 4.313, 6.097], [12.114, 7.608, 10.864], [6.231, 8.606, 9.68], [0.323, 1.669, 14.256], [6.422, 6.016, 13.336], [4.795, 12.267, 13.147], [6.653, 1.005, 11.976], [0.107, 0.064, 3.276], [7.515, 12.732, 9.981], [13.962, 14.237, 11.567], [8.927, 6.23, 8.568], [0.354, 7.105, 13.67], [8.671, 3.16, 14.173], [9.224, 0.571, 5.574], [2.725, 9.534, 7.741], [8.073, 12.919, 0.147], [5.813, 7.784, 5.79], [12.06, 0.797, 8.34], [0.76, 13.067, 8.643], [4.876, 0.13, 2.952], [12.496, 3.939, 13.087], [13.48, 10.665, 12.798]]}}, "structure_as_vasp_had_left_it": {"cubic_cell_side_angstrom": 14.755, "positions_angstrom": {"Ge": [[5.175, 13.798, 10.813], [8.818, 0.07, 1.808], [2.072, 9.005, 14.146], [1.305, 8.612, 5.568], [6.075, 13.466, 4.734], [5.901, 8.616, 13.317], [8.411, 13.545, 3.868], [3.031, 2.966, 7.879], [9.868, 6.843, 6.185], [13.324, 6.457, 4.324], [5.864, 14.567, 14.278], [3.16, 7.047, 4.253], [12.701, 8.318, 14.158]], "Sb": [[0.315, 4.048, 1.179], [1.829, 2.576, 3.189], [12.086, 12.532, 5.251], [13.894, 10.725, 8.433], [2.044, 13.306, 12.794], [0.354, 9.417, 10.716], [8.199, 7.877, 4.29], [9.999, 11.378, 3.628], [0.816, 11.374, 14.606], [5.204, 14.268, 7.264], [10.134, 1.044, 10.361], [14.634, 4.487, 10.216], [0.816, 2.036, 9.105], [10.301, 13.276, 7.452], [7.041, 2.04, 1.569], [3.611, 8.819, 11.954], [2.781, 5.404, 6.764], [10.331, 3.803, 11.261], [3.319, 8.764, 1.819], [2.511, 11.41, 10.509], [2.922, 5.197, 0.537], [13.957, 7.239, 6.814], [0.283, 3.51, 5.524], [10.457, 6.409, 1.274], [2.644, 12.088, 6.549], [6.058, 3.255, 5.522], [11.461, 0.474, 1.461], [5.678, 5.464, 7.392], [11.807, 12.093, 1.368], [2.996, 11.519, 2.621], [7.02, 1.684, 7.813], [8.436, 3.443, 3.805], [11.561, 0.126, 12.846], [10.305, 9.179, 9.197], [2.824, 0.782, 0.433], [11.094, 3.397, 0.784], [12.06, 0.576, 4.35], [10.495, 12.17, 13.478], [11.759, 5.278, 9.144], [13.374, 9.632, 1.771], [7.908, 9.566, 11.736], [2.998, 1.612, 11.006], [11.632, 8.93, 6.589], [5.103, 3.093, 9.606], [0.395, 0.68, 6.128], [6.289, 11.031, 8.161], [7.798, 5.834, 2.32], [12.64, 3.92, 3.949], [2.025, 4.097, 12.257], [11.495, 8.139, 3.339], [3.314, 1.262, 5.805], [8.991, 7.019, 12.667], [1.577, 6.559, 9.149], [3.836, 5.994, 10.934]], "Te": [[5.061, 11.015, 4.478], [0.77, 11.166, 4.49], [11.645, 11.711, 9.796], [9.352, 8.827, 0.092], [4.109, 4.65, 3.119], [4.347, 3.021, 14.188], [5.957, 9.392, 1.088], [8.635, 10.646, 6.626], [0.682, 6.833, 2.844], [10.764, 4.305, 6.104], [12.116, 7.615, 10.868], [6.223, 8.606, 9.687], [0.328, 1.672, 14.263], [6.417, 6.02, 13.337], [4.78, 12.273, 13.156], [6.655, 1.002, 11.989], [0.124, 0.072, 3.281], [7.511, 12.736, 9.989], [13.953, 14.246, 11.566], [8.924, 6.236, 8.57], [0.343, 7.105, 13.673], [8.684, 3.166, 14.165], [9.233, 0.573, 5.569], [2.726, 9.539, 7.754], [8.069, 12.908, 0.146], [5.81, 7.787, 5.789], [12.062, 0.804, 8.339], [0.75, 13.071, 8.642], [4.891, 0.15, 2.966], [12.52, 3.937, 13.074], [13.478, 10.676, 12.799]]}}, "notes_on_the_results": {"why_null": "Values of youngs_modulus_gpa, bulk_modulus_gpa and shear_modulus_gpa that aren't known to be sound are left out."}, "run_times": ["melt and quench on a learned NEP in LAMMPS, and an anneal on PET-MAD-S 1.6, 6 runs (98 to 102 atoms): 704 to 917 s each on 4 vCPUs (Intel Xeon).", "r²SCAN+rVV10 relaxation in our DFT code, 6 runs (98 to 102 atoms): 71 to 161 s each on 8 vCPUs (AMD EPYC, Intel Xeon).", "r²SCAN optical spectrum and HSE06 levels in our DFT code, 6 runs (98 to 102 atoms): 114 to 186 s each on 16 vCPUs (AMD EPYC)."]}